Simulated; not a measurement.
{"formula": "LaNiCu2Zn", "space_group": "Imm2", "property": "plasma frequency and Fermi velocity", "method": {"name": "r²SCAN", "program": "The DFT code and BoltzTraP2 26.3.1", "known_error": "In our tests on 28 metals, its plasma frequencies missed the measured ones by 13% in the median and were mostly too high, most of all in the magnets Fe and FeSn, at 1.7 and 2.6 times the measured."}, "notes": ["BoltzTraP2 interpolated the bands from 373 irreducible k-points. The sums over the Fermi surface are at 300 K, without spin–orbit coupling. The plasma frequency is Drude's, unscreened. All electrons are taken to have one mean free path λ, which isn't calculated. Correlations that make electrons heavier are left out."], "structure": {"cell": {"a": 3.959, "b": 4.006, "c": 10.67}, "sites": [["La", "2a", 0, 0, 0], ["Ni", "2a", 0, 0, 0.3936], ["Cu", "2a", 0, 0, 0.6216], ["Cu", "2b", 0, 0.5, 0.2596], ["Zn", "2b", 0, 0.5, 0.7578]], "relaxed_in": "r²SCAN", "starting_structure": "a calculated one from the Alexandria database"}, "values": {"plasma_frequency_eV": 5.0, "rms_fermi_velocity_1e5_m_per_s": 5.74, "resistivity_times_mean_free_path_1e-16_ohm_m2": 11.9, "lowest_plasma_frequency_eV": 3.93, "highest_plasma_frequency_eV": 5.47, "resistivity_times_mean_free_path_along_best_axis_1e-16_ohm_m2": 10.2, "resistivity_times_mean_free_path_along_worst_axis_1e-16_ohm_m2": 17.7}, "ground_state": {"method": "r²SCAN", "program": "dft", "energy_above_hull_meV_per_atom": 67, "magnetic_order": "none"}, "notes_on_the_results": {"notes": ["The plasma frequency is 5.47 eV along a, 5.44 along b and 3.93 along c, with a root mean square of 5.00. On their own k-mesh, these sums have 0.49 states per eV and atom at the Fermi level.", "The resistivity times λ is 10.2 × 10⁻¹⁶ Ω m² along a, 10.3 along b and 17.7 along c, with a harmonic mean of 11.9."]}, "run_times": {"this_property": ["r²SCAN single point with band energies, 3 runs (5 atoms, 512 k-points): from 20 s (bands at 152 k-points) to 40 s (bands at 320 k-points) on 4 vCPUs (AMD EPYC), summing to 94 s.", "BoltzTraP2, band interpolation and Boltzmann transport, 2 runs (5 atoms, 5 bands): 8 s (152 irreducible k-points) and 10 s (373 irreducible k-points) on 4 vCPUs (AMD EPYC).", "Together these used 7.5 vCPU-minutes."]}}